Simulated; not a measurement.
{"formula": "PbEuTe2", "space_group": "P4/mmm", "property": "altermagnetism and spin splitting", "method": {"name": "r²SCAN+rVV10", "program": "dft", "known_error": "Its classing of a given order agreed with a second analysis for all 137 antiferromagnets in our tests, so it is as sure as the calculated order and structure."}, "notes": ["In the calculated order, spins are opposed in half of the Eu–Eu pairs at 4.61 Å and in all at 6.52 Å. The real crystal's pattern can be another.", "The values leave out spin–orbit coupling.", "The remaining notes are on the crystal's structure and ground state.", "r²SCAN can make the volume of a compound of divalent Eu 5% too small.", "r²SCAN puts europium's filled 4f states too high, so the real gap may be much wider than r²SCAN's.", "With spin–orbit coupling a gap in r²SCAN+rVV10 is usually too narrow, so it needn't be nearer the real one than the gap without.", "r²SCAN+rVV10 can choose the wrong magnetic order, or give one to a crystal that really has none."], "values": {"is_altermagnet": false, "largest_spin_moment_within_a_sphere_μB": 6.89}, "structure": {"cell": {"a": 4.607, "c": 6.527}, "sites": [["Pb", "1a", 0, 0, 0], ["Eu", "1d", 0.5, 0.5, 0.5], ["Te", "1b", 0, 0, 0.5], ["Te", "1c", 0.5, 0.5, 0]], "relaxed_in": "r²SCAN+rVV10", "starting_structure": "a calculated one from the Materials Project"}, "ground_state": {"method": "r²SCAN+rVV10", "program": "dft", "energy_above_hull_meV_per_atom": 5, "magnetic_order": "antiferromagnetic"}, "notes_on_the_results": {"notes": ["It isn't an altermagnet, since a translation takes one spin's atoms to the other's, which makes the two spins' bands the same at every k-point. None of the orders that were searched is one."]}}